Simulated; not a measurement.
{"formula": "Ra3Ta2VO9", "space_group": "P-3m1", "property": "magnetic ground state among collinear orders", "method": {"name": "r²SCAN+U (U = 1 eV on V)", "program": "dft", "known_error": "On oxides and halides with a U in our tests, it told rightly whether a magnet has a net moment or is an antiferromagnet in 158 of 184, missed measured ordered moments by 0.3 μB on average, and gave an order to 10 of 11 that really have none."}, "notes": ["The moments are spins alone, and a site's is that within a sphere whose radius is about 0.4 of its atom's shortest bond.", "The values with spin–orbit coupling rest on a further run, with no atom moved and the spins started along c. All the others leave it out.", "Nearly all the compounds of Ra from which the hull is built are copies of like elements' compounds, so a missing competing phase is likelier than usual.", "In our tests on oxides, the gap in r²SCAN with a U missed measured ones by 0.5 eV on average, and was about as often too wide as too narrow."], "caution": "Some of these results are doubtful; see the notes after them.", "structure": {"cell": {"a": 5.862, "c": 7.207}, "sites": [["Ra", "1a", 0, 0, 0], ["Ra", "2d", "1/3", "2/3", 0.3369], ["Ta", "2d", "1/3", "2/3", 0.8256], ["V", "1b", 0, 0, 0.5], ["O", "3e", 0.5, 0, 0], ["O", "6i", 0.1737, 0.8263, 0.6778]], "relaxed_in": "r²SCAN+U (U = 1 eV on V)", "starting_structure": "a guess, made by putting other elements into another crystal's structure, with its cell estimated from like compounds, by learned potentials and a fit to DFT's volumes"}, "values": {"magnetic_order": "antiferromagnetic", "kind_of_order_is_decided_in_this_method": true, "net_moment_μB_per_formula_unit": 0.0, "site_moments_μB": {"V": [2.2, -2.2]}, "with_spin_orbit": {"sizes_of_spin_moments_μB": {"V": 2.2}}, "without_it_on_the_same_k_points": {"sizes_of_spin_moments_μB": {"V": 2.2}}, "list_of_orders": [{"order": "the ground state's order (spins opposed in 2/3 of the V–V pairs at 5.86 Å and none at 7.21 Å)", "energy_meV_per_magnetic_atom": -23}, {"order": "spins opposed in 2/3 of the V–V pairs at 5.86 Å and all at 7.21 Å", "energy_meV_per_magnetic_atom": -22}, {"order": "spins opposed in none of the V–V pairs at 5.86 Å and all at 7.21 Å", "energy_meV_per_magnetic_atom": -4.1}, {"order": "parallel spins", "energy_meV_per_magnetic_atom": 0}]}, "ground_state": {"method": "r²SCAN+U", "program": "dft", "energy_above_hull_meV_per_atom": 0}, "notes_on_the_results": {"notes": ["By their coarse meshes of k-points, the list's energies can be several meV off.", "The lowest calculated mixture of competing phases rests on the fitted energy of V, with which that metal's compounds are usually off by 0.1 eV for each of its atoms, and seldom by over 0.3. Alloys and other metal-rich compounds of V are left out in r²SCAN+U, and one of them might lower the mixture.", "Spins are opposed in 2/3 of the V–V pairs at 5.86 Å and in none at 7.21 Å. The spins form alternating (100) layers, 5.1 Å apart.", "This is the lowest state found from five collinear starts. The list's distances and energies, per V, are from rougher runs with fewer k-points, on the structure relaxed from parallel spins. With the two compared states relaxed and with the full k-points, this state lies 24 meV per V below parallel spins. The list leaves out the state without moments, which lies at +2536.", "By our own fit to the orders' energies, the V–V pairs at 5.86 Å favour opposed spins, yet this order has 1/3 of them parallel. So a non-collinear order, which this search leaves out, is likely to be lower."]}}